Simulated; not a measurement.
{"formula": "AgVF5", "space_group": "C2/c", "property": "electric field gradients and quadrupole couplings", "method": {"name": "r²SCAN+U (U = 1 eV on V)", "program": "dft", "known_error": "In our tests on 74 crystals, none a known magnet or with a U, 83 quadrupole couplings lay typically 10% from the measured ones, but small ones can be far off, and in four salts with nearly degenerate d orbitals Fe's Mössbauer splittings were mostly 1.6 to 3 times too large."}, "notes": ["The gradients are for atoms at rest. Vzz is the tensor's principal value of largest size. A coupling is the size of eQVzz/h, for the isotope's tabulated quadrupole moment Q (Stone, IAEA, INDC(NDS)-0833, 2021). A site's number counts its element's sites in the structure's order.", "The gradients are those of the magnetic state, whose order, uneven filling of the orbitals or slight distortion can give a site a gradient or an asymmetry that the structure's symmetry forbids. Where it makes a site's atoms differ, the largest is given. An NQR line leaves out the hyperfine field of that order, which would split it.", "The remaining notes are on the crystal's structure and ground state.", "In our tests on five chlorides and bromides, the gap in r²SCAN with a U was up to 1.5 eV too narrow. We have tested no fluoride, whose gap may be several eV too narrow.", "r²SCAN+U can choose the wrong magnetic order, or give one to a crystal that really has none.", "A U can give moments to a compound with one d electron that really has none, as it does the metal SrVO₃, and VO₂, whose ions really pair."], "caution": "Some of these results are doubtful; see the notes after them.", "values": {"sites": {"Ag": {"Vzz_1e21_V_per_m2": -2.91, "asymmetry": 0.89}, "V": {"Vzz_1e21_V_per_m2": -6.24, "asymmetry": 0.02, "Vzz_axis": "towards a neighbouring F", "isotope": "51V", "quadrupole_coupling_size_MHz": 7.84, "highest_NQR_line_MHz": 1.68}, "F1": {"Vzz_1e21_V_per_m2": 12.3, "asymmetry": 0.33}, "F2": {"Vzz_1e21_V_per_m2": 6.15, "asymmetry": 0.51}, "F3": {"Vzz_1e21_V_per_m2": 7.8, "asymmetry": 0.36}}}, "structure": {"cell": {"a": 7.625, "b": 8.066, "c": 7.473, "beta": 118.1}, "sites": [["Ag", "4a", 0, 0, 0], ["V", "4b", 0, 0.5, 0], ["F", "4e", 0, 0.4363, 0.25], ["F", "8f", 0.0462, 0.2913, 0.9612], ["F", "8f", 0.2265, 0.0378, 0.3585]], "relaxed_in": "r²SCAN+U (U = 1 eV on V)", "starting_structure": "a guess, made by putting other elements into another crystal's structure, and relaxing or resizing it with learned potentials"}, "ground_state": {"method": "r²SCAN+U", "program": "dft", "energy_above_hull_meV_per_atom": 0, "magnetic_order": "antiferromagnetic"}, "notes_on_the_results": {"notes": ["Among the atoms of V, Vzz lies along 2 different directions.", "By Löwdin's projections, V's d orbitals hold 2.93 electrons, and dxy + dx²−y² − (dxz + dyz)/2 − dz² is −0.38, with z along the axis of Vzz. These counts move charge from anions to cations, so they compare only between sites with like neighbours, and to about 0.03 electron. A positive imbalance makes Vzz more positive, but uneven p orbitals, which aren't counted, often outweigh it.", "Where the asymmetry is near 1, Vzz's sign and axis say little.", "The remaining notes are on the crystal's structure and ground state.", "The electrons with a U may settle in several states, and this is the lowest that a search found in this cell."]}, "run_times": {"this_property": ["r²SCAN+U single point with electric field gradients (14 atoms, 180 k-points, spin-polarised): 49 s on 16 vCPUs (AMD EPYC).", "r²SCAN+U single point (14 atoms, 180 k-points, spin-polarised): 59 s on 16 vCPUs (AMD EPYC).", "Together these used 29 vCPU-minutes."]}}